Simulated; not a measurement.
{"formula": "Ni2GeSi", "space_group": "P2_1/m", "property": "surface energy and work function", "of": {"face": "(1 0 -1)", "termination": "Ge, with Si at 0.63 Å beneath it as cut"}, "method": {"name": "r²SCAN on a slab", "program": "dft", "known_error": "In our r²SCAN tests, work functions were 0.2 eV too low on average and up to 0.7 (37 faces of 16 crystals), and five elements' mean surface energies within 21% of measurement; compounds' are untested."}, "notes": ["The slab has no spin, so any moment that Ni would take up at the face is left out.", "The surface stress is rough: in our test on one face of a metal, it went from 0.8 to 1.9 N/m with the mesh and the thickness.", "The cut breaks 15.3 Ni–Ge (2.38 Å), 7.6 Ge–Ge (2.77 Å), 7.6 Ni–Ni (2.74 Å) and 7.6 Ni–Si (2.36 Å) bonds per nm², for the two new faces together.", "The slab is bare and stoichiometric. A learned potential (PET-OMat) chose its cut and starting positions, from which r²SCAN relaxed it. A reconstruction may have been missed, and no other thickness was tried."], "values": {"surface_energy_J_per_m2": 1.66, "work_function_eV": 4.99, "tensile_surface_stress_averaged_over_directions_N_per_m": 2.9, "outer_atoms_move_out_from_slab_middle_A": {"Ge": 0.0}}, "structure": {"cell": {"a": 5.214, "b": 3.381, "c": 5.72, "beta": 90.08}, "sites": [["Ni", "2e", 0.001, 0.25, 0.2977], ["Ni", "2e", 0.5109, 0.25, 0.1806], ["Ge", "2e", 0.6874, 0.25, 0.588], ["Si", "2e", 0.1834, 0.25, 0.9211]], "relaxed_in": "r²SCAN", "starting_structure": "an ordered model of a disordered alloy, made by putting other elements into a structure from the Materials Project or the Crystallography Open Database and relaxing it with the learned potential PET-OMat", "slab": {"atoms": 24, "thickness_A": 11.6, "surface_cell": {"a": 3.38, "b": 7.73, "gamma": 90.0}}}, "ground_state": {"method": "r²SCAN", "program": "dft", "energy_above_hull_meV_per_atom": 33, "magnetic_order": "none"}, "run_times": {"this_property": ["The learned potential PET-OMat, first guess at the structure, which DFT may not use (8 atoms): 8 s on 4 vCPUs (Intel Xeon).", "The learned potential PET-OMat, screening and relaxations of candidate slabs, 3 runs (at most 112 atoms): from 53 s (1 face) to 4.3 min (14 faces) on 16 vCPUs (Intel Xeon), summing to 6.1 min.", "r²SCAN relaxation in a fixed cell, 5 runs (cell with vacuum): from 19 s (24 atoms, 55 k-points, 5 steps) to 89 s (48 atoms, 36 k-points, 6 steps) on 16 vCPUs (AMD EPYC), summing to 4.3 min.", "r²SCAN single point, 9 runs: from 14 s (8 atoms, 1,904 k-points) to 1.8 min (48 atoms, 81 k-points, cell with vacuum) on 16 vCPUs (AMD EPYC), summing to 6.9 min.", "Together these used 4.6 vCPU-hours.", "These runs were for 5 cuts of its faces together."]}}